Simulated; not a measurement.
{"series": "infrared bands: dissociative adsorption, as the crystal changes (reaction: Si₂H₆(g) → Si₂H₅* + H*; face: (110); cover of the other sites: H; site: two bonded surface atoms)", "what_changes": "the crystal", "about": "These values are gathered from the members' own records, and the series may have further members that aren't given here. A pair of members is compared in the methods that have both. The methods disagree on it if two put it in opposite orders, each by more than any stated margin, and it's otherwise too close to tell if one is within that margin. Signs are counted likewise. A percentage is null where the mean size is within the margin. Agreement between methods doesn't show that they're right.", "quantities": [{"quantity": "the harmonic wavenumber of the mean M–H stretch of MH₃, after the step, in cm⁻¹", "methods_and_checks": ["Plane-wave PAW DFT on slabs in VASP 6.6.1, with each method's force constants at its own minimum, for the atoms around the named group alone. In the quantity's name, M stands for an added group's central atom, A for one of the face's own atoms other than C, N, O or a chalcogen, and Hal for a halogen. A mean is over r²SCAN+rVV10's modes of that motion, by our code's assignment, whatever their phase or intensity, so neither it nor a highest mode need be where a member's band peaks. The other methods' modes are matched to those. Anharmonicity, which these values lack, lowers a stretch of H by about 4%, or more if it's hydrogen-bonded. Against 31 measured bands of groups on semiconductors, r²SCAN+rVV10's wavenumbers (with anharmonicity for stretches of H, and otherwise harmonic) are a median 0.6% off, or 12 cm⁻¹, with 12 too high. 30 are within 6%, and the worst is 7% off. Of 23 differences of 20 cm⁻¹ or more between like bands, 23 have the right sign, and their median error is 30%. That passed our marks, which were a median of 2.5%, nine in ten within 6%, four signs in five, and differences to 50%."], "members": [{"member": "Ge, at two bonded surface atoms (bare Ge and bare Ge)", "note": "Here it's the mean Si–H stretch of SiH₃ on Si.", "r²SCAN+rVV10": 2213.0, "rev-vdW-DF2": 2144.0, "PBEsol": 2141.0}, {"member": "Si, at two bonded surface atoms (bare Si and bare Si)", "note": "Here it's the mean Si–H stretch of SiH₃ on Si.", "r²SCAN+rVV10": 2211.0, "rev-vdW-DF2": 2141.0, "PBEsol": 2141.0}], "agreement": {"margin": 10.0, "all methods": {"on_each_member's_sign": {"agree": 2, "disagree": 0}, "on_each_pair's_order": {"agree": 0, "disagree": 0, "too_close_to_tell": 1}}, "rev-vdW-DF2 against r²SCAN+rVV10": {"on_each_member's_sign": {"agree": 2, "disagree": 0}, "on_each_pair's_order": {"agree": 0, "disagree": 0, "too_close_to_tell": 1}, "mean_difference": -69.5, "mean_absolute_difference_as_percent_of_the_mean_size": 3.1, "mean_absolute_difference_in_changes_between_members_as_percent_of_their_mean_size": null}, "PBEsol against r²SCAN+rVV10": {"on_each_member's_sign": {"agree": 2, "disagree": 0}, "on_each_pair's_order": {"agree": 0, "disagree": 0, "too_close_to_tell": 1}, "mean_difference": -71.0, "mean_absolute_difference_as_percent_of_the_mean_size": 3.2, "mean_absolute_difference_in_changes_between_members_as_percent_of_their_mean_size": null}}}, {"quantity": "the harmonic wavenumber of the mean M–H stretch of MH₂, after the step, in cm⁻¹", "methods_and_checks": ["Plane-wave PAW DFT on slabs in VASP 6.6.1, with each method's force constants at its own minimum, for the atoms around the named group alone. In the quantity's name, M stands for an added group's central atom, A for one of the face's own atoms other than C, N, O or a chalcogen, and Hal for a halogen. A mean is over r²SCAN+rVV10's modes of that motion, by our code's assignment, whatever their phase or intensity, so neither it nor a highest mode need be where a member's band peaks. The other methods' modes are matched to those. Anharmonicity, which these values lack, lowers a stretch of H by about 4%, or more if it's hydrogen-bonded. Against 31 measured bands of groups on semiconductors, r²SCAN+rVV10's wavenumbers (with anharmonicity for stretches of H, and otherwise harmonic) are a median 0.6% off, or 12 cm⁻¹, with 12 too high. 30 are within 6%, and the worst is 7% off. Of 23 differences of 20 cm⁻¹ or more between like bands, 23 have the right sign, and their median error is 30%. That passed our marks, which were a median of 2.5%, nine in ten within 6%, four signs in five, and differences to 50%."], "members": [{"member": "Ge, at two bonded surface atoms (bare Ge and bare Ge)", "note": "Here it's the mean Si–H stretch of SiH₂ on Ge and Si.", "r²SCAN+rVV10": 2173.0, "rev-vdW-DF2": 2100.0, "PBEsol": 2102.0}, {"member": "Si, at two bonded surface atoms (bare Si and bare Si)", "note": "Here it's the mean Si–H stretch of SiH₂ on two Si.", "r²SCAN+rVV10": 2168.0, "rev-vdW-DF2": 2095.0, "PBEsol": 2099.0}], "agreement": {"margin": 10.0, "all methods": {"on_each_member's_sign": {"agree": 2, "disagree": 0}, "on_each_pair's_order": {"agree": 0, "disagree": 0, "too_close_to_tell": 1}}, "rev-vdW-DF2 against r²SCAN+rVV10": {"on_each_member's_sign": {"agree": 2, "disagree": 0}, "on_each_pair's_order": {"agree": 0, "disagree": 0, "too_close_to_tell": 1}, "mean_difference": -73.0, "mean_absolute_difference_as_percent_of_the_mean_size": 3.4, "mean_absolute_difference_in_changes_between_members_as_percent_of_their_mean_size": null}, "PBEsol against r²SCAN+rVV10": {"on_each_member's_sign": {"agree": 2, "disagree": 0}, "on_each_pair's_order": {"agree": 0, "disagree": 0, "too_close_to_tell": 1}, "mean_difference": -70.0, "mean_absolute_difference_as_percent_of_the_mean_size": 3.2, "mean_absolute_difference_in_changes_between_members_as_percent_of_their_mean_size": null}}}, {"quantity": "the harmonic wavenumber of the mean umbrella of MH₃, after the step, in cm⁻¹", "methods_and_checks": ["Plane-wave PAW DFT on slabs in VASP 6.6.1, with each method's force constants at its own minimum, for the atoms around the named group alone. In the quantity's name, M stands for an added group's central atom, A for one of the face's own atoms other than C, N, O or a chalcogen, and Hal for a halogen. A mean is over r²SCAN+rVV10's modes of that motion, by our code's assignment, whatever their phase or intensity, so neither it nor a highest mode need be where a member's band peaks. The other methods' modes are matched to those. Anharmonicity, which these values lack, lowers a stretch of H by about 4%, or more if it's hydrogen-bonded. Against 31 measured bands of groups on semiconductors, r²SCAN+rVV10's wavenumbers (with anharmonicity for stretches of H, and otherwise harmonic) are a median 0.6% off, or 12 cm⁻¹, with 12 too high. 30 are within 6%, and the worst is 7% off. Of 23 differences of 20 cm⁻¹ or more between like bands, 23 have the right sign, and their median error is 30%. That passed our marks, which were a median of 2.5%, nine in ten within 6%, four signs in five, and differences to 50%."], "members": [{"member": "Ge, at two bonded surface atoms (bare Ge and bare Ge)", "note": "Here it's the mean umbrella of SiH₃ on Si.", "r²SCAN+rVV10": 863.0, "rev-vdW-DF2": 834.0, "PBEsol": 808.0}, {"member": "Si, at two bonded surface atoms (bare Si and bare Si)", "note": "Here it's the mean umbrella of SiH₃ on Si.", "r²SCAN+rVV10": 866.0, "rev-vdW-DF2": 839.0, "PBEsol": 811.0}], "agreement": {"margin": 10.0, "all methods": {"on_each_member's_sign": {"agree": 2, "disagree": 0}, "on_each_pair's_order": {"agree": 0, "disagree": 0, "too_close_to_tell": 1}}, "rev-vdW-DF2 against r²SCAN+rVV10": {"on_each_member's_sign": {"agree": 2, "disagree": 0}, "on_each_pair's_order": {"agree": 0, "disagree": 0, "too_close_to_tell": 1}, "mean_difference": -28.0, "mean_absolute_difference_as_percent_of_the_mean_size": 3.2, "mean_absolute_difference_in_changes_between_members_as_percent_of_their_mean_size": null}, "PBEsol against r²SCAN+rVV10": {"on_each_member's_sign": {"agree": 2, "disagree": 0}, "on_each_pair's_order": {"agree": 0, "disagree": 0, "too_close_to_tell": 1}, "mean_difference": -55.0, "mean_absolute_difference_as_percent_of_the_mean_size": 6.4, "mean_absolute_difference_in_changes_between_members_as_percent_of_their_mean_size": null}}}, {"quantity": "the harmonic wavenumber of the mean scissor of MH₂, after the step, in cm⁻¹", "methods_and_checks": ["Plane-wave PAW DFT on slabs in VASP 6.6.1, with each method's force constants at its own minimum, for the atoms around the named group alone. In the quantity's name, M stands for an added group's central atom, A for one of the face's own atoms other than C, N, O or a chalcogen, and Hal for a halogen. A mean is over r²SCAN+rVV10's modes of that motion, by our code's assignment, whatever their phase or intensity, so neither it nor a highest mode need be where a member's band peaks. The other methods' modes are matched to those. Anharmonicity, which these values lack, lowers a stretch of H by about 4%, or more if it's hydrogen-bonded. Against 31 measured bands of groups on semiconductors, r²SCAN+rVV10's wavenumbers (with anharmonicity for stretches of H, and otherwise harmonic) are a median 0.6% off, or 12 cm⁻¹, with 12 too high. 30 are within 6%, and the worst is 7% off. Of 23 differences of 20 cm⁻¹ or more between like bands, 23 have the right sign, and their median error is 30%. That passed our marks, which were a median of 2.5%, nine in ten within 6%, four signs in five, and differences to 50%."], "members": [{"member": "Ge, at two bonded surface atoms (bare Ge and bare Ge)", "note": "Here it's the mean scissor of SiH₂ on Ge and Si.", "r²SCAN+rVV10": 907.0, "rev-vdW-DF2": 877.0, "PBEsol": 855.0}, {"member": "Si, at two bonded surface atoms (bare Si and bare Si)", "note": "Here it's the mean scissor of SiH₂ on two Si.", "r²SCAN+rVV10": 909.0, "rev-vdW-DF2": 878.0, "PBEsol": 855.0}], "agreement": {"margin": 10.0, "all methods": {"on_each_member's_sign": {"agree": 2, "disagree": 0}, "on_each_pair's_order": {"agree": 0, "disagree": 0, "too_close_to_tell": 1}}, "rev-vdW-DF2 against r²SCAN+rVV10": {"on_each_member's_sign": {"agree": 2, "disagree": 0}, "on_each_pair's_order": {"agree": 0, "disagree": 0, "too_close_to_tell": 1}, "mean_difference": -30.5, "mean_absolute_difference_as_percent_of_the_mean_size": 3.4, "mean_absolute_difference_in_changes_between_members_as_percent_of_their_mean_size": null}, "PBEsol against r²SCAN+rVV10": {"on_each_member's_sign": {"agree": 2, "disagree": 0}, "on_each_pair's_order": {"agree": 0, "disagree": 0, "too_close_to_tell": 1}, "mean_difference": -53.0, "mean_absolute_difference_as_percent_of_the_mean_size": 5.8, "mean_absolute_difference_in_changes_between_members_as_percent_of_their_mean_size": null}}}]}